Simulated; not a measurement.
{"formula": "SrH2", "space_group": "Pnma", "property": "relaxed structure and ground state", "method": {"name": "r²SCAN0", "program": "dft", "in_general": "The crystal is relaxed with density functional theory in a plane-wave PAW code, using r²SCAN0, a hybrid of r²SCAN with a quarter of exact exchange, with spin. DFT starts from a learned potential's guess (PET-MAD or PET-OMat) where that lies near the starting structure, and from the starting structure too where the guess goes far. A few collinear magnetic orders are tried wherever a moment survives, and the relaxation keeps the starting symmetry unless such an order lowers it. All this is at 0 K, for perfectly ordered crystals, without zero-point energy, spin–orbit coupling, a Hubbard U or long-range dispersion forces. Here r²SCAN relaxes each crystal first and searches its magnetic orders. r²SCAN0 then relaxes it again on a coarser k-mesh, and its energy is corrected to the usual mesh by the change that r²SCAN shows between the two. In HSE06, where we tested it, that leaves an error of about 2 meV per atom in an insulator, and up to 20 in a metal. Where both functionals give a crystal no moments and a gap of over 0.15 eV, and r²SCAN shows that the coarser mesh displaces its structure, that is corrected in the same way."}, "structure": {"cell": {"a": 6.34, "b": 3.839, "c": 7.291}, "sites": [["Sr", "4c", 0.2394, 0.25, 0.1116], ["H", "4c", 0.355, 0.25, 0.4281], ["H", "4c", 0.4733, 0.25, 0.8225]], "relaxed_in": "r²SCAN0", "starting_structure": "a measured one, of the deuterated compound, from the Crystallography Open Database", "before_relaxation": {"space_group": "Pnma", "cell": {"a": 6.361, "b": 3.857, "c": 7.303}, "sites": [["Sr", "4c", 0.2393, 0.25, 0.1105], ["H", "4c", 0.37, 0.25, 0.42], ["H", "4c", 0.45, 0.25, 0.83]]}}, "values": {"volume_Å3_per_atom": 14.79, "density_g_per_cm3": 3.36, "formation_energy_eV_per_atom": -0.688, "band_gap_eV": 5.2, "least_direct_gap_eV": 5.98, "magnetic_order": "none"}, "measured": ["Measured at 293 K: a = 6.361 Å, b = 3.857 Å and c = 7.303 Å (European Journal of Solid State and Inorganic Chemistry 33, 453, 1996; COD 4030810). That crystal had deuterium in place of hydrogen. The relaxed volume is 1.0% smaller. In the measured cell, the relaxed fractional coordinates put every atom but H within 0.01 Å of its measured place, and every H within 0.16 Å."], "notes_on_the_results": {"notes": ["Relaxed SrH₂: space group Pnma, 12 atoms in the primitive cell, 14.79 Å³ per atom, 3.36 g/cm³", "Neighbours: Sr has 9 H at 2.42 to 2.80 Å. H1 has 4 Sr (3 at 2.42 and 1 at 2.45 Å). H2 has 5 Sr (1 at 2.58, 2 at 2.69 and 2 at 2.80 Å). The shortest Sr–Sr distance is 3.76 Å.", "DFT ends in this structure both from the starting structure and from a learned potential's guess. Those two relaxations were in r²SCAN, from whose result r²SCAN0 went on.", "Formation energy: −0.688 eV per atom, from fcc Sr (space group Fm-3m, ferromagnetic in the lowest state that our search found in r²SCAN0, unlike the real metal) and H₂ molecules.", "Magnetism: no moments.", "r²SCAN had relaxed the crystal to 14.84 Å³ per atom.", "Band gap (r²SCAN0): 5.20 eV, indirect, from Γ to a point near k = (0.46, 0.37, 0). The least direct gap is 5.98 eV, at a point near k = (0, 0, 0.28). On this structure r²SCAN's gap is 3.65 eV, and its least direct gap is 4.36 eV. Here k is in the reciprocal axes of the conventional cell."]}, "run_times": {"this_calculation": ["r²SCAN single point, 5 runs (12 atoms): from 4 s (24 k-points) to 8 s (224 k-points) on 4 vCPUs, summing to 32 s.", "r²SCAN relaxation, 2 runs (12 atoms): 7 s (45 k-points, 4 steps) and 8 s (54 k-points, 5 steps) on 4 vCPUs (AMD EPYC).", "r²SCAN0 relaxation (12 atoms, 24 k-points, 4 steps): 18 s on 16 vCPUs (Intel Xeon).", "r²SCAN single point with band energies, 2 runs (12 atoms, 54 k-points): 6 s (bands at 31 k-points) and 9 s (bands at 88 k-points) on 4 vCPUs (Intel Xeon).", "r²SCAN0 single point with band energies (12 atoms, 45 k-points, bands at 4 k-points): 10 s on 16 vCPUs (AMD EPYC).", "Together these used 12 vCPU-minutes."]}}